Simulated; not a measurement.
{"material": "amorphous Al₀.₆Zr₀.₄O₁.₇ on GaN", "family": "amorphous insulators on GaN and silicon carbide", "design": {"channel": "GaN", "host": "Al", "guest": "Zr", "share": 0.4, "nitrogen": 0}, "what": "one cell of amorphous Al₀.₆Zr₀.₄O₁.₇", "formula": "Al24Zr16O68", "method": "Quenched from the melt with the learned potential PET-MAD, which also gave the vibrations, and relaxed with its cell in r²SCAN (our DFT code). The gap with vibrations is from one snapshot, so its difference from the gap at rest is noisy. A gap is at Γ. It passes over one filled level for every 20 anions, and up to as many empty ones that are spread over fewer than ten atoms. The optical permittivity is from r²SCAN in VASP.", "check_against_measurements": {"summary": "Barriers for holes were compared with 18 photoemission values from three groups, mostly of simple oxides on GaN. A change of insulator within one group's values was 0.63 eV off, against 1.03 eV for predicting no change, but among the metal oxides alone it was hardly better than predicting no change. Barriers for electrons failed the same check (1.6 eV off, no better than no change), and oxynitrides, the interface's own dipole and the other properties are unchecked.", "properties": {"barrier for holes": {"bar": "missed, with an error in a change of 0.63 eV, where 0.5 was allowed and predicting no change gives 1.03", "least_change_taken_as_resolved": "0.65 eV"}}, "failed": {"barrier for electrons": "an error in a change of 1.63 eV, against a bar of 0.50 and 1.60 for predicting no change"}}, "known_limit": "Against 12 measured cases on GaN and SiC, ten of this method's conduction edges were within about 0.8 eV, as often high as low. MgO's was about 3 eV too low, and that of an oxide of Al and Ti 1.5 eV too high. So a change in the barrier for electrons between insulators was no better than predicting none.", "caveats": ["By our own rule, a cell is partly crystallised if its cations' strongest Bragg peak is over half a perfect crystal's. Glassy ones have 0.15 to 0.4 of it, and some lie between.", "The hybrid's gaps of these glasses can miss those of real films by about 2 eV either way. Silica's is 9.9 eV against a measured 8.9 (Afanas'ev and Stesmans, 2000), and MgO's barriers on GaN are 2.3 eV for holes and 0.1 for electrons, against a measured 1.2 and 2.8 (Supardan and colleagues, 2019)."], "quench_ps": 14.1, "partly_crystallised": false, "density_g_cm3": 4.026, "optical_permittivity_zz": 3.422, "gap_ev": {"r2scan": 4.656, "hse06": 5.784, "dielectric_dependent_pbe0": 6.965, "dielectric_dependent_pbe0_with_vibrations": 6.987}, "cations": {"Al": {"anions_around": 4.542, "median_bond_angstrom": 1.8}, "Zr": {"anions_around": 6.562, "median_bond_angstrom": 2.14}}, "largest_force_left_ev_angstrom": 0.05, "structure_from_learned_potential": {"lattice_angstrom": [[10.98, 0.0, 0.0], [0.0, 10.98, 0.0], [0.0, 0.0, 10.98]], "sites_fractional": [["O", 0.5778, 0.4872, 0.6623], ["Al", 0.721, 0.4616, 0.1226], ["O", 0.3942, 0.6226, 0.7672], ["O", 0.3889, 0.3531, 0.3262], ["Al", 0.3187, 0.7478, 0.32], ["Al", 0.8978, 0.3502, 0.6119], ["O", 0.0157, 0.4313, 0.8984], ["O", 0.0769, 0.7018, 0.5922], ["Al", 0.9173, 0.5682, 0.9309], ["O", 0.0193, 0.6491, 0.8201], ["O", 0.7881, 0.2191, 0.0642], ["Zr", 0.6236, 0.7536, 0.4551], ["Al", 0.6416, 0.1484, 0.8046], ["O", 0.8296, 0.4104, 0.2329], ["O", 0.7831, 0.113, 0.8681], ["O", 0.8001, 0.0277, 0.194], ["Al", 0.43, 0.0182, 0.887], ["Al", 0.4859, 0.6358, 0.904], ["O", 0.7454, 0.6406, 0.5512], ["O", 0.7452, 0.8947, 0.993], ["O", 0.081, 0.2142, 0.7911], ["O", 0.3432, 0.3356, 0.8342], ["O", 0.808, 0.8422, 0.7398], ["O", 0.5509, 0.4965, 0.9302], ["O", 0.9626, 0.0949, 0.9992], ["Al", 0.0737, 0.139, 0.6508], ["Zr", 0.3765, 0.45, 0.6776], ["O", 0.2884, 0.8445, 0.6368], ["O", 0.7972, 0.1229, 0.4164], ["O", 0.6849, 0.6181, 0.1255], ["O", 0.833, 0.3352, 0.7585], ["O", 0.1633, 0.9673, 0.1372], ["O", 0.9702, 0.4927, 0.6279], ["Al", 0.4276, 0.7754, 0.7297], ["Zr", 0.691, 0.4629, 0.8087], ["Zr", 0.7955, 0.2172, 0.2482], ["O", 0.586, 0.9842, 0.7845], ["O", 0.1485, 0.9277, 0.9085], ["O", 0.3201, 0.5337, 0.504], ["O", 0.5911, 0.3576, 0.1372], ["Zr", 0.2723, 0.8358, 0.0252], ["O", 0.4404, 0.7772, 0.418], ["Al", 0.5926, 0.9911, 0.6136], ["Zr", 0.3255, 0.0281, 0.2187], ["O", 0.9643, 0.2149, 0.5634], ["O", 0.6135, 0.303, 0.8381], ["O", 0.3571, 0.5975, 0.2653], ["O", 0.3915, 0.6814, 0.0184], ["Zr", 0.2286, 0.3089, 0.1635], ["Al", 0.6893, 0.8626, 0.8411], ["O", 0.52, 0.1414, 0.926], ["Zr", 0.9026, 0.2683, 0.9178], ["Al", 0.6667, 0.5003, 0.5284], ["Al", 0.1081, 0.047, 0.0122], ["O", 0.653, 0.1455, 0.6332], ["O", 0.2713, 0.9447, 0.4076], ["Al", 0.6955, 0.2173, 0.496], ["Zr", 0.8426, 0.948, 0.3759], ["O", 0.2151, 0.1772, 0.3017], ["Al", 0.8077, 0.0524, 0.0258], ["O", 0.9749, 0.2409, 0.286], ["O", 0.5676, 0.552, 0.4156], ["Zr", 0.3535, 0.1845, 0.4677], ["Zr", 0.7768, 0.7681, 0.1344], ["O", 0.7057, 0.8048, 0.3025], ["O", 0.3623, 0.8687, 0.8459], ["O", 0.0896, 0.3727, 0.4271], ["Zr", 0.8961, 0.7075, 0.6665], ["Al", 0.4183, 0.5023, 0.38], ["O", 0.3506, 0.8437, 0.2007], ["O", 0.1869, 0.1701, 0.539], ["Al", 0.3115, 0.581, 0.1129], ["O", 0.7601, 0.3676, 0.5259], ["O", 0.4547, 0.1151, 0.3219], ["O", 0.6331, 0.2621, 0.352], ["Al", 0.0664, 0.507, 0.7651], ["Al", 0.3849, 0.8971, 0.5159], ["Zr", 0.4821, 0.3184, 0.9788], ["Al", 0.2237, 0.9407, 0.7625], ["Al", 0.988, 0.4087, 0.2955], ["Al", 0.5041, 0.2639, 0.2508], ["O", 0.382, 0.9868, 0.0385], ["O", 0.9208, 0.6528, 0.0703], ["O", 0.4233, 0.3103, 0.5719], ["O", 0.3996, 0.2167, 0.1271], ["Al", 0.23, 0.2217, 0.8525], ["O", 0.0975, 0.9798, 0.6637], ["O", 0.1829, 0.6811, 0.1061], ["Zr", 0.0381, 0.672, 0.2212], ["O", 0.688, 0.9258, 0.4976], ["O", 0.3314, 0.4318, 0.0666], ["O", 0.1928, 0.47, 0.6797], ["O", 0.1662, 0.7225, 0.3705], ["Al", 0.0706, 0.1904, 0.4125], ["O", 0.0233, 0.0213, 0.41], ["O", 0.9861, 0.5635, 0.3581], ["O", 0.8023, 0.4417, 0.98], ["O", 0.9196, 0.8326, 0.5021], ["Zr", 0.1032, 0.8744, 0.5004], ["O", 0.3023, 0.0848, 0.7998], ["O", 0.8031, 0.6067, 0.8132], ["Zr", 0.127, 0.5449, 0.5009], ["O", 0.5734, 0.7511, 0.8422], ["O", 0.1846, 0.1976, 0.0108], ["O", 0.1049, 0.4436, 0.1842], ["O", 0.4464, 0.0412, 0.5555], ["O", 0.931, 0.8155, 0.241], ["O", 0.5228, 0.8312, 0.6136]]}, "structure_after_r2scan": {"lattice_angstrom": [[11.022, 0.047, -0.002], [0.047, 10.861, -0.039], [-0.002, -0.039, 11.01]], "sites_fractional": [["O", 0.5781, 0.4934, 0.6611], ["Al", 0.7201, 0.4614, 0.1217], ["O", 0.3959, 0.6221, 0.7718], ["O", 0.3885, 0.3548, 0.3281], ["Al", 0.3138, 0.7588, 0.3243], ["Al", 0.896, 0.349, 0.6134], ["O", 0.0128, 0.431, 0.8957], ["O", 0.0771, 0.7006, 0.5936], ["Al", 0.9137, 0.5682, 0.9279], ["O", 0.0156, 0.6503, 0.819], ["O", 0.7897, 0.2208, 0.0651], ["Zr", 0.6245, 0.7529, 0.4527], ["Al", 0.64, 0.1495, 0.803], ["O", 0.8281, 0.4109, 0.233], ["O", 0.7807, 0.116, 0.8681], ["O", 0.7993, 0.0264, 0.1926], ["Al", 0.4334, 0.02, 0.8886], ["Al", 0.488, 0.6371, 0.9075], ["O", 0.7469, 0.64, 0.5479], ["O", 0.7445, 0.8963, 0.9911], ["O", 0.0823, 0.2128, 0.7909], ["O", 0.3402, 0.3379, 0.8388], ["O", 0.8046, 0.8443, 0.7367], ["O", 0.5532, 0.4966, 0.934], ["O", 0.9611, 0.0925, 0.9973], ["Al", 0.0773, 0.1389, 0.6491], ["Zr", 0.3772, 0.4508, 0.6797], ["O", 0.2931, 0.8419, 0.6401], ["O", 0.7994, 0.1235, 0.4156], ["O", 0.6841, 0.62, 0.1241], ["O", 0.8292, 0.3328, 0.7579], ["O", 0.1652, 0.9693, 0.1363], ["O", 0.9714, 0.4904, 0.6277], ["Al", 0.4309, 0.775, 0.7313], ["Zr", 0.6881, 0.4613, 0.8075], ["Zr", 0.7951, 0.2171, 0.2484], ["O", 0.5835, 0.9859, 0.7829], ["O", 0.1504, 0.9298, 0.9076], ["O", 0.3214, 0.5336, 0.5079], ["O", 0.5905, 0.3568, 0.1374], ["Zr", 0.2732, 0.8367, 0.0249], ["O", 0.443, 0.7747, 0.4173], ["Al", 0.5923, 0.9901, 0.6118], ["Zr", 0.3284, 0.0303, 0.2143], ["O", 0.9684, 0.2161, 0.5627], ["O", 0.5974, 0.3043, 0.8249], ["O", 0.3541, 0.6026, 0.269], ["O", 0.3923, 0.682, 0.0201], ["Zr", 0.2275, 0.3124, 0.1666], ["Al", 0.6889, 0.8635, 0.8404], ["O", 0.527, 0.1403, 0.9338], ["Zr", 0.9017, 0.267, 0.9172], ["Al", 0.6661, 0.5005, 0.5277], ["Al", 0.1069, 0.0482, 0.0129], ["O", 0.6531, 0.144, 0.6311], ["O", 0.2709, 0.9283, 0.4064], ["Al", 0.6951, 0.216, 0.495], ["Zr", 0.8437, 0.946, 0.3764], ["O", 0.2162, 0.1762, 0.3014], ["Al", 0.8059, 0.0533, 0.0253], ["O", 0.9746, 0.2397, 0.2862], ["O", 0.5677, 0.5501, 0.4144], ["Zr", 0.3561, 0.1878, 0.467], ["Zr", 0.7776, 0.7702, 0.1342], ["O", 0.709, 0.8044, 0.303], ["O", 0.3644, 0.8692, 0.8477], ["O", 0.0966, 0.3707, 0.4224], ["Zr", 0.8943, 0.7073, 0.6651], ["Al", 0.4169, 0.507, 0.3814], ["O", 0.3528, 0.8441, 0.1987], ["O", 0.1903, 0.1675, 0.5375], ["Al", 0.3132, 0.5855, 0.1168], ["O", 0.7599, 0.3665, 0.5264], ["O", 0.4544, 0.1146, 0.3216], ["O", 0.6316, 0.2614, 0.3522], ["Al", 0.0667, 0.5071, 0.7646], ["Al", 0.386, 0.8932, 0.5181], ["Zr", 0.4802, 0.3196, 0.9788], ["Al", 0.2271, 0.9411, 0.7634], ["Al", 0.9861, 0.4081, 0.2967], ["Al", 0.5038, 0.2648, 0.2508], ["O", 0.383, 0.9889, 0.038], ["O", 0.9191, 0.6515, 0.0684], ["O", 0.4273, 0.3091, 0.5752], ["O", 0.3974, 0.2176, 0.1285], ["Al", 0.2285, 0.2236, 0.8552], ["O", 0.102, 0.9788, 0.6634], ["O", 0.1828, 0.6834, 0.1065], ["Zr", 0.0379, 0.6654, 0.2194], ["O", 0.6877, 0.9263, 0.4958], ["O", 0.3297, 0.4339, 0.0708], ["O", 0.1933, 0.4691, 0.6806], ["O", 0.1633, 0.7167, 0.3708], ["Al", 0.0735, 0.189, 0.4104], ["O", 0.0254, 0.0194, 0.4103], ["O", 0.9838, 0.5625, 0.3609], ["O", 0.7996, 0.4404, 0.978], ["O", 0.9193, 0.8316, 0.503], ["Zr", 0.1027, 0.8706, 0.501], ["O", 0.3053, 0.0871, 0.8021], ["O", 0.8011, 0.6049, 0.8088], ["Zr", 0.1274, 0.5434, 0.5008], ["O", 0.574, 0.7519, 0.8439], ["O", 0.1824, 0.2007, 0.0128], ["O", 0.0994, 0.4472, 0.1832], ["O", 0.4456, 0.04, 0.5526], ["O", 0.9316, 0.8123, 0.2408], ["O", 0.5249, 0.8293, 0.6141]]}, "run_times": ["r²SCAN and HSE06 on the channel's crystal in our DFT code (4 atoms): 11 s on 16 vCPUs (Intel Xeon).", "melt, quench and vibrations of the glass with PET-MAD, 6 runs (108 atoms): 985 to 3,198 s each on 4 vCPUs (AMD EPYC, Intel Xeon).", "r²SCAN relaxation of the glass in our DFT code, 6 runs (108 atoms): 69 to 282 s each on 16 vCPUs (AMD EPYC, Intel Xeon).", "levels of the glass in our DFT code, once with HSE06 and twice with dielectric-dependent PBE0, 6 runs (108 atoms): 236 to 320 s each on 16 vCPUs (AMD EPYC).", "melt and quench of the insulator on the channel with PET-MAD, 10 runs (293 atoms): 756 to 1,630 s each on 16 vCPUs (AMD EPYC, Intel Xeon).", "r²SCAN relaxation of the stack in our DFT code, 10 runs (383 atoms): 380 to 723 s each on 16 vCPUs (AMD EPYC, Intel Xeon)."]}